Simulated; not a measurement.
{"formula": "Sr2ScGaS5", "space_group": "Cmc2_1", "property": "point defect", "of": {"defect": "N on S's site", "site": ["S", "4a", 0, 0.0502, 0.6421]}, "method": {"name": "HSE06 supercell at one k-point, with the atoms held where r²SCAN left them after a search in PBEsol, and corrected for its size", "program": "VASP 6.6.1, with our DFT code for the band gap and the permittivities, and pydefect 0.10.1 for the correction"}, "notes": ["Charges from +1 to −1 were calculated, in a supercell of 54 atoms whose images lie 10.5 Å apart. There, at one mean-value k-point, away from Γ, VASP relaxed eleven defect structures with PBEsol, and then, with r²SCAN, the best at each charge that the defect held. A relaxation stops, often at its first step in the second functional, once it is predicted to gain under 4 meV more in the first or 8 meV in the second, and that gain is counted. One that runs out of steps may have up to 50 meV left. The size correction (after Kumagai and Oba) uses a static permittivity of 12.9 to 14.4 by axis. Of three sites it is on the one that is lowest at a charge of −1, by 0.38 and 0.81 eV in PBEsol. Its other charges were started only there, and on another site its levels may differ. Of the five sites that S has, only three were calculated.", "Only the nearest neighbours are listed, so longer bonds may be left out.", "The remaining notes are on the crystal's structure and ground state.", "The gap in r²SCAN is typically 20 to 30% too narrow, by our tests."], "caution": "Some of these results are doubtful; see the notes after them.", "values": {"host_band_gap_eV": 2.93, "stable_charges": [0, -1], "transition_levels": [{"charges": "0/-1", "above_valence_band_eV": 0.88, "below_conduction_band_eV": 2.05}]}, "structure": {"cell": {"a": 3.861, "b": 17.436, "c": 12.265}, "sites": [["Sr", "4a", 0, 0.1177, 0], ["Sr", "4a", 0, 0.1299, 0.3634], ["Sc", "4a", 0, 0.2101, 0.6566], ["Ga", "4a", 0, 0.4404, 0.2476], ["S", "4a", 0, 0.0502, 0.6421], ["S", "4a", 0, 0.2919, 0.0191], ["S", "4a", 0, 0.3131, 0.3046], ["S", "4a", 0, 0.3509, 0.678], ["S", "4a", 0, 0.4989, 0.9062]], "relaxed_in": "r²SCAN", "starting_structure": "a calculated one from the Alexandria database"}, "ground_state": {"method": "r²SCAN", "program": "our DFT code", "energy_above_hull_meV_per_atom": 13, "magnetic_order": "none"}, "notes_on_the_results": {"notes": ["VASP then ran HSE06 on three of the defect's structures and on the perfect cell, with the atoms held. Those are the states that were stable in r²SCAN or might become so, and the hybrid hasn't tested any other charge. The valence-band top is the perfect cell's highest level, moved by r²SCAN's step from its k-point to the true top, and the gap of 2.9 eV is HSE06's by our DFT code.", "As the Fermi level rises through the gap, the defect's charge goes from 0 to −1. (0/−1) lies 0.88 eV above the valence-band top and 2.05 eV below the conduction-band bottom. No positive state was found to be stable in the gap (though the crossing (+1/0) lies only 0.08 eV inside the valence band).", "Counting from the valence-band top, the study from r²SCAN's energies, in the same gap, has (0/−1) at 0.91 eV.", "At a charge of −1, it has 2 Ga at 1.91 Å and 1 Sc at 2.09 Å, where S had 2 Ga at 2.33 Å and 1 Sc at 2.79 Å, and lies 0.7 Å off the site. At a charge of 0, with one unpaired electron and 77% of the atoms' spin on one N, it has 2 Ga at 1.96 Å and 1 Sc at 2.24 Å, where S had 2 Ga at 2.33 Å and 1 Sc at 2.79 Å, and lies 0.8 Å off the site.", "HSE06 often makes so wide a gap too narrow, by a few tenths of an eV or, in the widest, by over 2 eV, so levels may lie further from one edge or both than is given, and one just inside the true gap may be missed."], "on_the_method": {"known_error": "Only two deep acceptors' levels were checked, which were 0.06 and 0.13 eV deeper than measured."}}, "run_times": {"this_property": ["Our DFT code, r²SCAN single point (18 atoms, 24 k-points): 8 s on 4 vCPUs (AMD EPYC).", "Our DFT code, HSE06 single point (18 atoms, 24 k-points): 2.7 min on 16 vCPUs (Intel Xeon).", "Our DFT code, r²SCAN single point with band energies (18 atoms, 81 k-points, bands at 4 k-points): 87 s on 4 vCPUs (Intel Xeon).", "Our DFT code, r²SCAN DFPT Γ-point phonons, permittivity and Born charges with their ground state (18 atoms, 40 k-points, further k-points of its own for the field's response): 88 s on 16 vCPUs (AMD EPYC).", "pydefect, finite-size charge corrections, 13 runs: 2 to 3 s each on 4 vCPUs (AMD EPYC), summing to 31 s.", "Its runs, timed or not, include those on the perfect crystal, and the semilocal search for the defect's structures."]}}